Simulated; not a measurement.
{"formula": "CsSmGeS4", "space_group": "P2_12_12_1", "property": "Pockels effect", "method": {"name": "r²SCAN perturbation theory for χ⁽²⁾, the Raman tensors and the Born charges, and r²SCAN+rVV10 finite displacements for the vibrations at Γ, in a clamped cell at 0 K and at low optical frequency", "program": "Our DFT code, with our own scripts for combining those by Veithen, Gonze and Ghosez's formula", "known_error": "In our tests on ten bulk crystals with gaps over 1.5 eV in r²SCAN, a main entry was typically 16% from the measured one and 0.6 to 1.3 times it, but three or four times off against films of AlN and GaN, and other entries were rougher."}, "notes": ["r is in Voigt's notation, with x, y and z along a, b and c. Symmetry gives the entries that aren't listed, and all change sign in the inverted crystal.", "Each largest value is over all polarisations of the light and directions of the field. The field's sense, which isn't given, is the one that makes r positive, and its parts' signs follow that.", "A field E changes the refractive index n by −n³rE/2.", "The tests that give the known error had no compound of Sm.", "The remaining notes are on the crystal's structure and ground state.", "Sm is calculated as trivalent, with its 4f electrons held in the core, so their moment and levels are left out. Its PAW file is pslibrary's, regenerated with an added f projector that was set by agreement with VASP.", "Sm's empty 4f level may really lie below the conduction band, and narrow the gap.", "The gap in r²SCAN+rVV10 is usually too narrow, unless a real 4f level lies inside it."], "values": {"largest_r_pm_per_V": 0.71, "largest_n3r_pm_per_V": 6.51, "largest_n3r_over_the_permittivity_along_the_field_pm_per_V": 0.68, "of_the_largest_r": {"light_polarised": "at θ = 45° from z and φ = 0° from x", "field": "along b", "electrons_part_pm_per_V": 0.11, "ions_part_pm_per_V": 0.59, "clamped_permittivity_along_the_field": 9.58, "vibrations_that_give_most": [{"frequency_cm-1": 97, "part_pm_per_V": 0.42, "kinetic_energy": "48% on S, 30% on Sm and 20% on Ge"}, {"frequency_cm-1": 195, "part_pm_per_V": 0.39, "kinetic_energy": "89% on S"}, {"frequency_cm-1": 111, "part_pm_per_V": 0.23, "kinetic_energy": "54% on Ge and 41% on S"}]}, "r_pm_per_V": {"r52": -0.71, "r41": -0.26, "r63": -0.25}, "electrons_parts_pm_per_V": {"r52": -0.11, "r41": -0.12, "r63": -0.09}, "ions_parts_pm_per_V": {"r52": -0.59, "r41": -0.14, "r63": -0.15}, "refractive_indices_for_light_polarised": {"along a": 2.215, "along b": 2.171, "along c": 1.975}}, "structure": {"cell": {"a": 6.478, "b": 6.766, "c": 17.681}, "sites": [["Cs", "4a", 0.0069, 0.0087, 0.0314], ["Sm", "4a", 0.2067, 0.0168, 0.7729], ["Ge", "4a", 0.2094, 0.5175, 0.1647], ["S", "4a", 0.0596, 0.0144, 0.4095], ["S", "4a", 0.0613, 0.2443, 0.6447], ["S", "4a", 0.0995, 0.7527, 0.6525], ["S", "4a", 0.106, 0.5763, 0.2818]], "relaxed_in": "r²SCAN+rVV10", "starting_structure": "a calculated one from the Materials Project"}, "ground_state": {"method": "r²SCAN+rVV10", "program": "our DFT code", "energy_above_hull_meV_per_atom": 0, "magnetic_order_without_4f_moments": "none"}, "notes_on_the_results": {"notes": ["The electrons' response keeps r²SCAN's own gap, which is about 2.8 eV on its k-mesh, though a mesh can miss the band edges. The cell is clamped, as above its acoustic resonances, so the part that a piezoelectric strain adds is left out.", "The product n³r is largest for about the same light and field as r.", "The ratio of n³r to the clamped permittivity along the field is largest for about the same light and field as r."]}, "run_times": {"this_property": ["Our DFT code, r²SCAN DFPT Raman tensors and χ⁽²⁾ with their ground state (28 atoms, 32 k-points, 256-point k-mesh for the field's response in a reduced basis): 80 min on 32 vCPUs (Intel Xeon).", "Our DFT code, r²SCAN+rVV10 finite-difference Γ-point phonons with their ground state (28 atoms, 18 k-points): 70 min on 16 vCPUs (Intel Xeon).", "Our DFT code, r²SCAN DFPT permittivity and Born charges with their ground state (28 atoms, 18 k-points, 4×4×4 k-mesh for the field's response in a reduced basis): 12 min on 16 vCPUs (Intel Xeon).", "Together these used 64 vCPU-hours."]}}